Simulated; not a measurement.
{"formula": "Tl2PdBr3F", "space_group": "Amm2", "property": "refractive index and optical absorption", "method": {"name": "r²SCAN+rVV10 by independent particles, moved to HSE06's gap, without excitons, local fields, phonons or spin–orbit coupling", "program": "dft", "known_error": "In our tests on 54 crystals with direct gaps over 1.2 eV, it missed the refractive index measured below the gap by 3% on average, while Abbe numbers were about a quarter too high, and absorption near the edge was often only half the measured."}, "notes": ["Local fields would lower the index and the absorption most for light polarised perpendicular to its chains. If p, d or f levels of Tl form a band edge, spin–orbit coupling mixes them, which can brighten a weak or forbidden transition, though not one that parity forbids, and can shrink the spread between polarisations.", "The onsets share the error of HSE06's gap. We have no test on such crystals, and in our tests on nine compounds of Pd, Pt or Ir without moments, none an oxide, fluoride or chloride, HSE06 missed the measured gap by 0.3 eV on average, either way.", "In our tests on five halides of Tl or Pb, HSE06's gap with the coupling was 0.4 to 1.0 eV narrower than the measured one.", "Coordinates of k are in the reciprocal axes of the conventional cell."], "caution": "Some of these results are doubtful; see the notes after them.", "values": {"refractive_index_at_long_wavelengths": 2.17, "electronic_permittivity": 4.69, "refractive_index_at_589_nm": 2.29, "refractive_index_at_589_nm_by_polarisation": {"along a": 2.09, "along b": 2.43, "along c": 2.34}, "birefringence_at_long_wavelengths": 0.262, "birefringence_at_589_nm": 0.349, "abbe_number": null, "onset_of_direct_absorption_at_1_per_μm_eV": 2.55, "onset_above_band_gap_eV": 0.93, "onset_of_direct_absorption_at_10_per_μm_eV": 3.64, "direct_absorption_at_589_nm_per_μm": 0, "efficiency_of_an_ideal_solar_cell_0.5_μm_thick_by_direct_absorption_percent": 7.2}, "structure": {"cell": {"a": 4.049, "b": 8.909, "c": 10.905}, "sites": [["Tl", "4d", 0, 0.2063, 0], ["Pd", "2b", 0.5, 0, 0.247], ["Br", "2b", 0.5, 0, 0.4662], ["Br", "4e", 0.5, 0.225, 0.7448], ["F", "2b", 0.5, 0, 0.0601]], "relaxed_in": "r²SCAN+rVV10", "starting_structure": "a calculated one, made by putting other elements into a structure from the Materials Project or the Crystallography Open Database and relaxing it with the learned potential PET-OMat"}, "ground_state": {"method": "r²SCAN+rVV10", "program": "dft", "energy_above_hull_meV_per_atom": 21, "magnetic_order": "none"}, "notes_on_the_results": {"notes": ["Every transition is moved up by 1.00 eV, which makes the least direct gap 2.28 eV, as in HSE06. The band gap in HSE06 is 1.61 eV, and without phonons nothing is absorbed between the two.", "The transition across r²SCAN+rVV10's least direct gap, at a point near k = (0.09, 0, 1), is weak: its Kane energy 2|p|²/m is 0.01 eV, as a mean over polarisations (0.00 along a, 0.04 along b and 0.00 along c). The first transition at that point whose mean Kane energy is 1 eV or more lies 1.97 eV higher.", "Some polarisation reaches 1 per μm at 2.48 eV, and at 2.66 eV all of them do, a spread of 0.18 eV. By axis, it is first reached at 2.66 eV along a, 2.48 eV along b and 2.62 eV along c.", "Up to 9 eV, the mean ε₂, smoothed by 0.1 eV, has peaks of 3.5 at 4.5 eV, 7.1 at 5.8 eV and 7.4 at 6.3 eV.", "The mean index rises by 0.1462 from 656 to 486 nm, for an Abbe number of 8.8, which doesn't count, since the crystal absorbs at or near those wavelengths.", "Sunlight (AM1.5G) offers 25.0 mA/cm² above the band gap of 1.61 eV, of which a film 500 nm thick on a mirror, with no reflection at its front, absorbs 6.1 by direct transitions. With only the radiative loss of a perfect absorber with that gap, a film's efficiency would be 7.2%. With so indirect a gap a real film also absorbs with a phonon's help, as silicon does, and could be far more efficient.", "Spin–orbit coupling, which is left out, narrows the least direct gap by 0.07 eV, and may move the onsets by as much.", "The remaining notes are on the crystal's structure and ground state.", "In our tests on compounds of Rh, Ir, Pd, Pt or Au with oxygen or a halogen, so narrow a gap in r²SCAN+rVV10 was typically 45 to 65% narrower than HSE06's, which may itself be too wide."]}, "run_times": {"this_property": ["HSE06 single point with band energies (7 atoms, 105 k-points, bands at 6 k-points): 24 s on 16 vCPUs (Intel Xeon).", "r²SCAN+rVV10 single point with independent-particle optics (7 atoms, 168 k-points, 84-point k-mesh for the optics, 77 bands, k·p interpolation between the k-points): 39 s on 4 vCPUs (Intel Xeon).", "r²SCAN+rVV10 single point with independent-particle optics (7 atoms, 168 k-points, 1 k-point for the optics, 17 empty bands): 25 s on 4 vCPUs (Intel Xeon).", "Together these used 11 vCPU-minutes."]}}